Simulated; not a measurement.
{"formula": "CsFeF4", "space_group": "Pmma", "property": "relaxed structure and formation energy", "method": {"name": "r²SCAN+U (U = 2.5 eV on Fe)", "program": "dft", "known_error": "On oxides and halides with a U in our tests, it missed measured formation enthalpies by 0.03 eV per atom and volumes by 1% on average. Its competing phases and elements may have used any of our builds. Put on one zero, their energies agreed within 0.13 meV per atom in nine of ten, but about one magnetic run in fifty ended in another state."}, "notes": ["The hull is built from a list of measured and predicted phases of these elements, in the same method. Most of those were relaxed by a learned potential and then loosely by DFT, which in a few left the potential's cell as it was.", "The energies of the metals with a U, and of O₂, F₂ and Cl₂, each have a shift that is fitted to measured formation enthalpies.", "In our tests on fluorides of Cr and Co, the method favoured the metal's higher valence by about 0.2 eV per metal atom, which bears on the energy above the hull.", "A label such as F1 counts that element's sites, in the structure's order.", "The formation energy is relative to bcc Cs, Fe's fitted energy and F₂'s fitted energy.", "Its gap is called direct or indirect in the zone of the magnetic cell, which is twice as large as the crystal's primitive cell and folds its bands.", "In our tests on five chlorides and bromides, the gap in r²SCAN with a U was up to 1.5 eV too narrow. We have tested no fluoride, whose gap may be several eV too narrow.", "r²SCAN+U can choose the wrong magnetic order, or give one to a crystal that really has none."], "values": {"formation_energy_eV_per_atom": -2.846, "energy_above_hull_meV_per_atom": 0, "band_gap_eV": 3.57, "gap_is_direct": false, "least_direct_gap_eV": 3.59, "density_g_per_cm3": 4.38, "volume_Å3_per_atom": 16.71, "magnetic_order": "antiferromagnetic", "kind_of_order_is_decided_in_this_method": true, "net_moment_μB_per_formula_unit": 0.0, "dimensions_of_bonding": 3, "is_polar": false, "nearest_neighbours_Å": {"Fe–F": 1.88, "Cs–F": 3.08}, "neighbours": {"Cs": "10 F (4 at 3.08, 4 at 3.18 and 2 at 3.32 Å) [2 more F at 3.59 Å]", "Fe": "6 F (2 at 1.88, 2 at 1.97 and 2 at 1.98 Å) [FeF₆ octahedron]", "F1": "2 Fe at 1.97 Å (180° apart)", "F2": "2 Fe at 1.98 Å (160° apart) and 2 Cs at 3.32 Å", "F3": "1 Fe at 1.88 Å and 4 Cs (2 at 3.08 and 2 at 3.18 Å)"}, "shortest_distances_of_other_pairs_Å": {"Fe–Fe": 3.9, "Cs–Cs": 3.93}, "lowest_mixture_of_other_formulas": [{"formula": "Cs3Fe2F9", "space_group": "P6_3/mmc", "share_of_atoms": 0.778, "formation_energy_eV_per_atom": -2.887, "structure_is_from": "the Materials Project"}, {"formula": "FeF3", "space_group": "R-3c", "share_of_atoms": 0.222, "formation_energy_eV_per_atom": -2.638, "structure_is_from": "the Materials Project"}], "energy_above_that_mixture_meV_per_atom": -15}, "structure": {"cell": {"a": 7.799, "b": 3.939, "c": 6.527}, "sites": [["Cs", "2e", 0.25, 0, 0.4619], ["Fe", "2b", 0, 0.5, 0], ["F", "2a", 0, 0, 0], ["F", "2f", 0.25, 0.5, 0.0527], ["F", "4j", 0.0335, 0.5, 0.7148]], "relaxed_in": "r²SCAN+U (U = 2.5 eV on Fe)", "before_relaxation": {"source": "a calculated one from the Materials Cloud three-dimensional crystals database, as copied in the data set Massive Atomic Diversity", "space_group": "Pbcm", "cell": {"a": 6.443, "b": 7.807, "c": 7.877}, "sites": [["Cs", "4d", 0.4638, 0.2345, 0.25], ["Fe", "4a", 0, 0, 0], ["F", "4c", 0.0711, 0.25, 0], ["F", "4d", 0.0405, 0.5066, 0.25], ["F", "8e", 0.2844, 0.5439, 0.5252]]}}, "notes_on_the_results": {"notes": ["DFT reaches this structure both by itself and after a learned potential has taken the relaxation's first steps. No distortion of lower symmetry was looked for, except any that an order of spins or orbitals brings, so the crystal may be unstable against one.", "The crystal's relaxation began in space group Pbcm with 24 atoms in the primitive cell, and ended within 0.03 Å of the higher symmetry of space group Pmma.", "Through its 6 F, Fe shares corners with 4 Fe (Fe–F–Fe 160 to 180°). That count leaves out Cs.", "Another structure of this formula, one from the Materials Project in space group P4/nmm, lies 1 meV per atom below the crystal, which counts as a tie, and has nearly the same volume.", "The relaxed crystal is itself among the listed phases, one built by analogy with a form of RbFeF₄.", "Occupations of the d shells' natural orbitals, out of 1 for each spin, with U = 2.5 eV on Fe: Fe, majority 0.99 × 5 and minority 0.23, 0.18, 0.09 × 2, 0.06."]}, "run_times": {"relaxation_and_ground_state": ["The learned potential PET-OMat, first guess at the structure, which DFT may not use (24 atoms): 17 s on 4 vCPUs (AMD EPYC).", "r²SCAN+U single point, 10 runs (24 atoms): from 9 s (24 k-points, light settings) to 23 s (32 k-points, spin-polarised, light settings) on 4 vCPUs (AMD EPYC), summing to 3.2 min.", "r²SCAN+U single point, 15 runs (spin-polarised): from 9 s (48 atoms, 12 k-points, light settings) to 17 s (48 atoms, 16 k-points, light settings) on 16 vCPUs (AMD EPYC), summing to 3.2 min.", "r²SCAN+U relaxation, 5 runs (spin-polarised): from 14 s (24 atoms, 3×3×3 k-mesh, 5 steps) to 35 s (48 atoms, 75 k-points, 2 steps) on 16 vCPUs (AMD EPYC), summing to 2.1 min.", "r²SCAN+U single point with band energies, 2 runs (24 atoms, 90 k-points, spin-polarised): 13 s (bands at 9 k-points) and 20 s (bands at 33 k-points) on 16 vCPUs (AMD EPYC).", "Together these used 1.8 vCPU-hours."]}}